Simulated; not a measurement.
{"formula": "C6H15ClN2S", "space_group": "P-1", "property": "refractive index and optical absorption", "method": {"name": "r²SCAN+rVV10 by independent particles, moved to HSE06's gap, without excitons, local fields, phonons or spin–orbit coupling", "program": "dft", "known_error": "In our tests on three crystals of molecules or rare-gas atoms the refractive index was 6 to 9% too high, partly because their relaxed cells are denser than the measured ones."}, "notes": ["Local fields, which are strong in a molecule or a molecular ion, would lower the index most along its bonds, and can halve the birefringence.", "The onsets rest on HSE06's gap, which is too narrow in such crystals, and leave out excitons, which lower a real edge and so take back much of that error, or reverse it. In our two tests, that gap lay 0.3 and 0.4 eV above the measured edge of absorption.", "The remaining notes are on the crystal's structure and ground state.", "In a crystal of molecules, the gap in r²SCAN+rVV10 was typically 35 to 45% narrower than by G₀W₀ in our tests."], "values": {"refractive_index_at_long_wavelengths": 1.69, "electronic_permittivity": 2.84, "refractive_index_at_589_nm": 1.71, "refractive_index_at_589_nm_by_polarisation": {"at 22° from b": 1.62, "at 39° from c": 1.7, "at 51° from c": 1.81}, "birefringence_at_long_wavelengths": 0.165, "birefringence_at_589_nm": 0.192, "abbe_number": 32, "onset_of_direct_absorption_at_1_per_μm_eV": 4.46, "onset_above_band_gap_eV": 0.01, "onset_of_direct_absorption_at_10_per_μm_eV": 4.82, "direct_absorption_at_589_nm_per_μm": 0, "efficiency_of_an_ideal_solar_cell_0.5_μm_thick_by_direct_absorption_percent": 0.0}, "structure": {"cell": {"a": 5.93, "b": 7.454, "c": 10.591, "alpha": 80.59, "beta": 79.86, "gamma": 88.17}, "sites": [["C", "2i", 0.0992, 0.0983, 0.3098], ["C", "2i", 0.1109, 0.264, 0.6155], ["C", "2i", 0.2073, 0.6136, 0.2434], ["C", "2i", 0.2271, 0.9291, 0.2763], ["C", "2i", 0.2431, 0.7534, 0.7624], ["C", "2i", 0.3468, 0.6874, 0.8805], ["H", "2i", 0.0147, 0.9264, 0.5965], ["H", "2i", 0.0169, 0.184, 0.8109], ["H", "2i", 0.0334, 0.1672, 0.1172], ["H", "2i", 0.0293, 0.2978, 0.53], ["H", "2i", 0.0957, 0.5182, 0.2166], ["H", "2i", 0.2081, 0.3794, 0.6282], ["H", "2i", 0.2273, 0.1966, 0.3183], ["H", "2i", 0.2245, 0.1473, 0.6069], ["H", "2i", 0.2726, 0.5543, 0.3311], ["H", "2i", 0.2884, 0.7702, 0.956], ["H", "2i", 0.2961, 0.5454, 0.9167], ["H", "2i", 0.3279, 0.8785, 0.3517], ["H", "2i", 0.3513, 0.6523, 0.1653], ["H", "2i", 0.3419, 0.9554, 0.1826], ["H", "2i", 0.5329, 0.691, 0.8581], ["N", "2i", 0.0382, 0.8292, 0.7869], ["N", "2i", 0.0711, 0.7789, 0.2683], ["S", "2i", 0.3752, 0.7268, 0.6123], ["Cl", "2i", 0.241, 0.1824, 0.9306]], "relaxed_in": "r²SCAN+rVV10", "starting_structure": "a measured one from the Crystallography Open Database"}, "ground_state": {"method": "r²SCAN+rVV10", "program": "dft", "energy_above_hull_meV_per_atom": 117, "magnetic_order": "none"}, "notes_on_the_results": {"notes": ["Every transition is moved up by 0.92 eV, which makes the least direct gap 4.46 eV, as in HSE06. That is also its band gap.", "The transition across r²SCAN+rVV10's least direct gap, at Γ, is weak: its Kane energy 2|p|²/m is 0.23 eV, as a mean over polarisations. That is summed over the 2 transitions within about 0.03 eV of the lowest. The first transition at that point whose mean Kane energy is 1 eV or more lies 0.36 eV higher.", "Some polarisation reaches 1 per μm at 4.46 eV, and at 5.09 eV all of them do, a spread of 0.63 eV. The first polarisation lies at 20° from a and the last at 37° from a, 55° apart.", "Up to 11 eV, the mean ε₂, smoothed by 0.1 eV, has peaks of 2.0 at 5.2 eV and 2.5 at 7.5 eV.", "The remaining notes are on the crystal's structure and ground state.", "Its volume ends 7% smaller than in the measured structure from which it began. The calculation leaves out thermal and zero-point expansion."]}, "run_times": {"this_property": ["HSE06 single point with band energies (50 atoms, 12 k-points, bands at 6 k-points): 20 s on 16 vCPUs (AMD EPYC).", "r²SCAN+rVV10 single point with independent-particle optics (50 atoms, 40 k-points, 177 bands, k·p interpolation between the k-points): 28 s on 16 vCPUs (AMD EPYC).", "r²SCAN+rVV10 single point with independent-particle optics (50 atoms, 40 k-points, 1 k-point for the optics, 74 empty bands): 17 s on 16 vCPUs (AMD EPYC).", "Together these used 17 vCPU-minutes."]}}